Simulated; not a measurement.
{"formula": "SrGd2O4", "space_group": "Pnma", "property": "pair of antisites", "of": {"defect": "Gd and Sr on each other's sites", "charge": 0}, "method": {"name": "r²SCAN supercell, relaxed in a fixed cell", "program": "dft", "known_error": "It wasn't checked against measurement; in seven tests a larger cell changed it by up to 0.34 eV, and may change it by more where the two atoms aren't neighbours or leave their sites."}, "notes": ["Two nearby atoms of unlike elements, from among Gd and Sr, were exchanged in an antiferromagnetic supercell of 84 atoms that repeats every 10.1 Å, and all atoms were relaxed in the fixed cell.", "Only the neutral defect was calculated, though in a crystal with a gap a charged one may cost less.", "An element's sites are numbered in the order in which the structure lists them.", "The remaining notes are on the crystal's structure and ground state.", "The gap in r²SCAN is typically 20 to 30% too narrow, by our tests.", "r²SCAN can choose the wrong magnetic order, or give one to a crystal that really has none."], "structure": {"cell": {"a": 10.13, "b": 3.47, "c": 12.055}, "sites": [["Sr", "4c", 0.2507, 0.25, 0.1487], ["Gd", "4c", 0.4177, 0.25, 0.3888], ["Gd", "4c", 0.4255, 0.25, 0.8876], ["O", "4c", 0.0094, 0.25, 0.284], ["O", "4c", 0.1302, 0.25, 0.5185], ["O", "4c", 0.2145, 0.25, 0.8195], ["O", "4c", 0.4274, 0.25, 0.5793]], "relaxed_in": "r²SCAN", "starting_structure": "a measured one from the Crystallography Open Database"}, "values": {"energy_to_exchange_two_nearby_atoms_eV": 1.03}, "ground_state": {"method": "r²SCAN", "program": "dft", "energy_above_hull_meV_per_atom": 0, "magnetic_order": "antiferromagnetic"}, "notes_on_the_results": {"notes": ["The cheapest pair is Gd1–Sr (3.35 Å), whose exchange takes 1.03 eV.", "The mean distance to the atoms that were nearest to each site goes from 2.34 to 2.49 Å with Sr on Gd1's site (6 O) and from 2.71 to 2.58 Å with Gd on Sr's site (8 O, which end at 2.33 to 3.13 Å). The only distance that shortens by 0.4 Å or more, to under 3.6 Å, is Gd–O, from 2.74 to 2.33 Å.", "The exchanged atoms' moments: Gd +6.9 μB, against +6.8 on its own site. Each is counted in a sphere whose size follows the atom's shortest bond, so part of a change can come from that. The crystal's gap in r²SCAN is 3.98 eV, and the swap leaves no level deep in it, and no free electrons or holes.", "A learned potential (PET-OMat) gave DFT its first guesses, and found no other low minimum by pushing the atoms around this pair, leaving aside any in which it goes back. Also relaxed: Gd1–Sr (3.40 Å), 0.10 eV higher; Gd2–Sr (3.74 Å), 0.25 eV higher; Gd2–Sr (3.81 Å), 0.36 eV higher; Gd2–Sr (3.61 Å), 0.37 eV higher."]}, "run_times": {"this_property": ["The learned potential PET-OMat, relaxations of a supercell with an antisite pair (84 atoms, 5 defect positions): 43 s on 16 vCPUs (AMD EPYC).", "r²SCAN relaxation in a fixed cell, 6 runs (84 atoms, 4 k-points, spin-polarised): from 40 s (4 steps) to 96 s (5 steps) on 16 vCPUs (AMD EPYC), summing to 6.8 min.", "r²SCAN single point, 8 runs (spin-polarised): from 29 s (84 atoms, 4 k-points) to 2.9 min (84 atoms, 3×3×3 k-mesh) on 16 vCPUs (AMD EPYC), summing to 9.2 min.", "r²SCAN single point (28 atoms, 12 k-points, spin-polarised): 42 s on 4 vCPUs (AMD EPYC).", "Together these used 4.5 vCPU-hours.", "Its runs, timed or not, include those on the perfect crystal."]}}